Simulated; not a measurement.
{"formula": "Ba3Sr4Ca2", "space_group": "C2/m", "property": "orbital make-up of the electronic states", "method": {"name": "r²SCAN, with Löwdin's projections of the states", "program": "our DFT code", "known_error": "In our tests on 61 crystals, our DFT code and VASP agreed within 0.05 eV on a centre and 1 point on a share nine times in ten, but another choice of orbitals often changes a share by 10 to 60% of itself, and typically moves a centre by 0.1 eV, or by 0.3 for an early metal's d and 0.7 for a metal's p."}, "notes": ["Our DFT code projects the states on free atoms' orbitals, made orthogonal by Löwdin's method, and our own script averages over energy, so counts and shares are approximate.", "A shell's centre is the mean energy of the middle 80% of its filled states, over all its element's atoms, and its marks are the means around their 10% and 90% points. Its count includes its share of the bonds, so a formally empty shell has one too.", "Energies are from the Fermi level, and states are counted down to −17 eV. A shell may have gaps between its marks, so its centre is a mean and needn't be a level. Weight in a distant band can pull a mark far out, and the centre too.", "Densities of states are of both spins, and are converged to about 5%, except beside narrow peaks and in dips. Those at the Fermi level are averaged over about 0.1 eV, so beside a steep edge they take in its tail.", "The rest of the states lies in shells that aren't named, such as most elements' outer s, or in no orbital, as between the atoms. Most metals' empty p shells aren't projected on, so their neighbours' counts and shares take in part of that weight.", "The empty d shells of Ba, Sr and Ca are projected on for the shares, and not for the counts.", "The d shells of Ba, Sr and Ca are wide enough to take in part of the neighbours' states, so their weight at the Fermi level can be too high.", "These states are calculated without spin–orbit coupling, which would split Ba 5p."], "values": {"filled_shells": {"Ba 5p": {"electrons_per_atom": 6.0, "centre_eV": -14.6, "lower_mark_eV": -14.7, "upper_mark_eV": -14.5}}, "states_at_the_fermi_level_per_eV_per_atom": 0.85, "mean_states_per_eV_per_atom_in_ranges_from_the_fermi_level": {"−1.5 to 0 eV": 0.91, "−0.3 to 0 eV": 0.95, "0 to 0.3 eV": 0.82, "0 to 1.5 eV": 1.69}, "shares_at_the_fermi_level_percent": {"Ba 5d": 36, "Sr 4d": 34, "Ca 3d": 10, "the rest": 20}, "states_at_the_fermi_level_per_eV_per_atom_of_its_element": {"Ba 5d": 0.91, "Sr 4d": 0.65, "Ca 3d": 0.39}}, "structure": {"cell": {"a": 20.72, "b": 4.681, "c": 10.957, "beta": 106.52}, "sites": [["Ba", "2a", 0, 0, 0], ["Ba", "4i", 0.1164, 0, 0.6984], ["Sr", "4i", 0.2216, 0, 0.3341], ["Sr", "4i", 0.4372, 0, 0.6454], ["Ca", "4i", 0.3213, 0, 0.9752]], "relaxed_in": "r²SCAN", "starting_structure": "a calculated one from the Alexandria database"}, "ground_state": {"method": "r²SCAN", "program": "our DFT code", "energy_above_hull_meV_per_atom": 16, "magnetic_order": "antiferromagnetic", "kind_of_order_is_decided_in_this_method": false}, "notes_on_the_results": {"notes": ["Within 1.5 eV of the Fermi level the density of states, per eV and atom and averaged over about 0.1 eV, is highest (2.50) at the upper end of that range. Within 1.5 eV of the Fermi level it is lowest (0.65) at −1.40 eV.", "The remaining notes are on the crystal's structure and ground state.", "The magnetic order is undecided, since the runs disagree on how the lowest states rank. Only some starts reach its moments, and DFT often gives such a metal moments that the real one lacks, so this one's may not be real."]}, "run_times": {"this_property": ["Our DFT code, r²SCAN single point with density of states, 2 runs (18 atoms, 96 k-points, 392-point k-mesh for the density of states, spin-polarised): 31 to 37 min each on 16 vCPUs (AMD EPYC).", "Our DFT code, r²SCAN single point with density of states, 2 runs (18 atoms, 180 k-points, 392-point k-mesh for the density of states, spin-polarised): 11 to 15 min each on 32 vCPUs (AMD EPYC).", "Our DFT code, r²SCAN single point with density of states, with its SCF unconverged, 2 runs (18 atoms, 180 k-points, 392-point k-mesh for the density of states, spin-polarised): 9.5 to 13 min each on 16 vCPUs (AMD EPYC).", "Together these used 38 vCPU-hours.", "Of these, the runs added for the analysis of the shells (methods run: r²SCAN) used 17 vCPU-hours.", "Of these, the runs added for the analysis of the Fermi level (methods run: r²SCAN) used 22 vCPU-hours.", "A calculation may also rest on runs that weren't added for it."]}}